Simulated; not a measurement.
{"formula": "PbFeO(BO3)", "space_group": "Pnma", "property": "the elastic constants, and the bulk, shear and Young's moduli", "method": {"name": "small strains, starting from the crystal as relaxed in PBEsol", "program": "our DFT code", "run_in": "PBEsol", "as_run": ["Our DFT code strained the relaxed crystal, in PBEsol."], "by_quantity": ["bulk modulus: PBEsol, Hill's mean"], "in_general": "The cell is strained slightly along each independent direction, its atoms are relaxed, and the elastic constants are read from the stresses, in the ground state's own method and magnetic order. The moduli are Hill's means for a dense polycrystal at 0 K. They say how a perfect crystal gives at first, and nothing of when it yields or breaks. Our DFT code, VASP or ABINIT gives the forces and stresses, and our own scripts fit the constants to them. Outside our DFT code they also relax the atoms, and they correct VASP's stress for its cutoff."}, "notes": ["Our DFT code strained the relaxed crystal, in PBEsol."], "caution": "Some of these results are doubtful; see the notes after them.", "structure": {"cell": {"a": 6.611, "b": 5.892, "c": 8.698}, "sites": [["Pb", "4c", 0.0268, 0.25, 0.3485], ["Fe", "4a", 0, 0, 0], ["B", "4c", 0.2836, 0.25, 0.7636], ["O", "4c", 0.2043, 0.25, 0.9104], ["O", "4c", 0.3874, 0.25, 0.3991], ["O", "8d", 0.1743, 0.5455, 0.1906]], "relaxed_in": "PBEsol", "starting_structure": "a measured one from the Crystallography Open Database"}, "values": {"bulk_modulus_in_GPa": 66, "shear_modulus_in_GPa": 35, "Young's_modulus_in_GPa": 89}, "notes_on_the_results": {"notes": ["Elastic constants in GPa (atoms relaxed under strains of about 1%, x along a and y in the plane of a and b): C₁₁ = 61.0, C₁₂ = 30.8, C₁₃ = 66.9, C₂₂ = 166, C₂₃ = 73.0, C₃₃ = 138, C₄₄ = 65.8, C₅₅ = 47.9, C₆₆ = 31.3.", "A polycrystal, by Hill's mean: bulk modulus 65.7 GPa, shear modulus 35.0 GPa, Young's modulus 89.2 GPa, Poisson's ratio 0.27. The crystal is so anisotropic that the mean is only a rough guide, since Reuss's and Voigt's bounds put the bulk modulus between 52.8 and 78.5 GPa and the shear modulus between 28.1 and 42.0 GPa."]}, "run_times": {"this_calculation": ["Our DFT code, PBEsol relaxation in a fixed cell for the elastic constants, 7 runs (28 atoms, 630 k-points, spin-polarised): from 6.3 min (3 steps) to 30 min (7 steps) on 16 vCPUs, summing to 95 min.", "Our DFT code, PBEsol single point for the elastic constants (28 atoms, 630 k-points, spin-polarised): 1.9 min on 16 vCPUs (AMD EPYC).", "Together these used 26 vCPU-hours."]}}